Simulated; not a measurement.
{"formula": "Sr2RhIr3Ge4", "space_group": "P-4m2", "property": "band gap", "method": {"name": "HSE06, without phonons or spin–orbit coupling", "program": "dft", "known_error": "In our tests HSE06 closed several narrow gaps, of up to 0.3 eV, and an optical one of 0.75 eV. A zero can also be false where the real crystal has a lower symmetry."}, "values": {"band_gap_eV": 0.0, "band_gap_with_spin_orbit_eV": null}, "structure": {"cell": {"a": 4.294, "c": 10.189}, "sites": [["Sr", "2g", 0, 0.5, 0.2508], ["Rh", "1a", 0, 0, 0], ["Ir", "1b", 0.5, 0.5, 0], ["Ir", "2g", 0, 0.5, 0.6258], ["Ge", "1c", 0.5, 0.5, 0.5], ["Ge", "1d", 0, 0, 0.5], ["Ge", "2g", 0, 0.5, 0.8749]], "relaxed_in": "r²SCAN", "starting_structure": "a calculated one from the Alexandria database"}, "ground_state": {"method": "r²SCAN", "program": "dft", "energy_above_hull_meV_per_atom": 62, "band_gap_eV": 0.0, "band_gap_with_spin_orbit_eV": 0.0, "magnetic_order": "none"}, "notes_on_the_results": {"notes": ["HSE06 with spin–orbit coupling wasn't run, since so plain a metal would have no gap with it either."]}, "run_times": {"this_property": ["HSE06 single point with band energies (10 atoms, 147 k-points, bands at 10 k-points): 46 s on 16 vCPUs (AMD EPYC)."]}}